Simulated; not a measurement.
{"material": "amorphous Y₀.₆Dy₀.₄O₁.₂₉N₀.₁₄ on GaN", "family": "amorphous insulators on GaN and silicon carbide", "design": {"channel": "GaN", "host": "Y", "guest": "Dy", "share": 0.4, "nitrogen": 0.1}, "what": "one cell of amorphous Y₀.₆Dy₀.₄O₁.₂₉N₀.₁₄", "formula": "Dy16Y24N6O51", "method": "Quenched from the melt with the learned potential PET-MAD, which also gave the vibrations, and relaxed with its cell in r²SCAN (our DFT code). The gap with vibrations is from one snapshot, so its difference from the gap at rest is noisy. A gap is at Γ. It passes over one filled level for every 20 anions, and up to as many empty ones that are spread over fewer than ten atoms. The optical permittivity is from r²SCAN in VASP.", "check_against_measurements": {"summary": "Barriers for holes were compared with 18 photoemission values from three groups, mostly of simple oxides on GaN. A change of insulator within one group's values was 0.63 eV off, against 1.03 eV for predicting no change, but among the metal oxides alone it was hardly better than predicting no change. Barriers for electrons failed the same check (1.6 eV off, no better than no change), and oxynitrides, the interface's own dipole and the other properties are unchecked.", "properties": {"barrier for holes": {"bar": "missed, with an error in a change of 0.63 eV, where 0.5 was allowed and predicting no change gives 1.03", "least_change_taken_as_resolved": "0.65 eV"}}, "failed": {"barrier for electrons": "an error in a change of 1.63 eV, against a bar of 0.50 and 1.60 for predicting no change"}}, "known_limit": "Against 12 measured cases on GaN and SiC, ten of this method's conduction edges were within about 0.8 eV, as often high as low. MgO's was about 3 eV too low, and that of an oxide of Al and Ti 1.5 eV too high. So a change in the barrier for electrons between insulators was no better than predicting none. Where our DFT code holds a lanthanide's 4f shell in the core, it uses pslibrary's PAW files with an added f projector. That projector was set by agreement with VASP, so a repeat in VASP isn't wholly independent.", "caveats": ["The learned potential treated Dy as Y. DFT has Dy with its 4f shell in the core, so the edges leave out any 4f levels.", "By our own rule, a cell is partly crystallised if its cations' strongest Bragg peak is over half a perfect crystal's. Glassy ones have 0.15 to 0.4 of it, and some lie between.", "The hybrid's gaps of these glasses can miss those of real films by about 2 eV either way. Silica's is 9.9 eV against a measured 8.9 (Afanas'ev and Stesmans, 2000), and MgO's barriers on GaN are 2.3 eV for holes and 0.1 for electrons, against a measured 1.2 and 2.8 (Supardan and colleagues, 2019)."], "quench_ps": 13.8, "partly_crystallised": false, "density_g_cm3": 6.015, "optical_permittivity_zz": 3.966, "gap_ev": {"r2scan": 2.808, "hse06": 3.626, "dielectric_dependent_pbe0": 4.368, "dielectric_dependent_pbe0_with_vibrations": 3.908}, "cations": {"Dy": {"anions_around": 5.938, "median_bond_angstrom": 2.295}, "Y": {"anions_around": 5.75, "median_bond_angstrom": 2.273}}, "largest_force_left_ev_angstrom": 0.034, "structure_from_learned_potential": {"lattice_angstrom": [[11.599, 0.0, 0.0], [0.0, 11.599, 0.0], [0.0, 0.0, 11.599]], "sites_fractional": [["O", 0.8693, 0.9213, 0.2893], ["Dy", 0.2239, 0.8395, 0.3042], ["O", 0.8609, 0.028, 0.0325], ["Y", 0.1166, 0.2961, 0.5427], ["Y", 0.3945, 0.4179, 0.5951], ["O", 0.5367, 0.404, 0.184], ["O", 0.2151, 0.4545, 0.5128], ["Y", 0.2493, 0.9876, 0.0471], ["O", 0.6755, 0.1923, 0.0024], ["O", 0.8202, 0.6737, 0.7576], ["O", 0.1579, 0.1599, 0.4256], ["O", 0.7554, 0.4419, 0.8786], ["N", 0.0669, 0.2573, 0.7264], ["O", 0.5581, 0.697, 0.3538], ["Dy", 0.4785, 0.9823, 0.2183], ["Dy", 0.6683, 0.4731, 0.0613], ["O", 0.3665, 0.6014, 0.0548], ["O", 0.1144, 0.7401, 0.7361], ["Y", 0.7454, 0.841, 0.6901], ["Y", 0.8935, 0.3866, 0.3065], ["N", 0.0695, 0.7225, 0.2228], ["O", 0.6157, 0.9155, 0.8315], ["Y", 0.9044, 0.5853, 0.5914], ["Y", 0.4461, 0.7445, 0.721], ["Dy", 0.1774, 0.5711, 0.6671], ["O", 0.5977, 0.6396, 0.1231], ["O", 0.2984, 0.3256, 0.9933], ["Y", 0.1301, 0.3911, 0.0621], ["O", 0.2795, 0.4321, 0.7628], ["O", 0.0025, 0.2841, 0.9824], ["O", 0.3427, 0.8489, 0.1395], ["O", 0.6016, 0.7091, 0.6166], ["Y", 0.6616, 0.5617, 0.4432], ["Dy", 0.4539, 0.571, 0.2429], ["O", 0.2604, 0.0618, 0.8708], ["Y", 0.1984, 0.6935, 0.0725], ["Y", 0.2491, 0.2409, 0.7956], ["O", 0.3557, 0.6149, 0.6377], ["O", 0.1255, 0.9953, 0.1898], ["Y", 0.1492, 0.5577, 0.3665], ["Y", 0.56, 0.2987, 0.3412], ["O", 0.0668, 0.6532, 0.5086], ["N", 0.1045, 0.9085, 0.4351], ["O", 0.4815, 0.1665, 0.2297], ["O", 0.747, 0.486, 0.598], ["Y", 0.7878, 0.2967, 0.5451], ["Y", 0.8579, 0.2136, 0.0775], ["O", 0.067, 0.4483, 0.2354], ["N", 0.8188, 0.627, 0.3132], ["O", 0.8634, 0.7737, 0.5435], ["Y", 0.6935, 0.7676, 0.2327], ["Dy", 0.4474, 0.0141, 0.8188], ["Y", 0.6655, 0.5607, 0.756], ["O", 0.3668, 0.8344, 0.8766], ["N", 0.1201, 0.8503, 0.9768], ["Y", 0.9405, 0.3711, 0.8231], ["O", 0.5211, 0.6375, 0.8628], ["Dy", 0.7471, 0.0296, 0.4255], ["Y", 0.4717, 0.2353, 0.0493], ["O", 0.3905, 0.9185, 0.6448], ["Dy", 0.0313, 0.8468, 0.6011], ["O", 0.6571, 0.1869, 0.4618], ["Dy", 0.9379, 0.5963, 0.1419], ["Dy", 0.2597, 0.0347, 0.5265], ["O", 0.9077, 0.9251, 0.7351], ["Y", 0.197, 0.8933, 0.8077], ["Dy", 0.3959, 0.4838, 0.9017], ["Y", 0.9773, 0.6888, 0.8712], ["Dy", 0.635, 0.2888, 0.8223], ["Dy", 0.6841, 0.9996, 0.9849], ["Dy", 0.4848, 0.7573, 0.0109], ["O", 0.9012, 0.1246, 0.5152], ["O", 0.2917, 0.6492, 0.2979], ["O", 0.4732, 0.1933, 0.8325], ["O", 0.4487, 0.0418, 0.0255], ["Dy", 0.947, 0.7686, 0.3685], ["O", 0.6609, 0.945, 0.5608], ["O", 0.3041, 0.2308, 0.6108], ["Y", 0.9525, 0.105, 0.6987], ["O", 0.7218, 0.3915, 0.3806], ["N", 0.0744, 0.5614, 0.9941], ["O", 0.607, 0.8789, 0.1015], ["O", 0.9053, 0.2033, 0.2579], ["Dy", 0.0252, 0.0663, 0.3425], ["O", 0.0031, 0.5271, 0.7386], ["O", 0.128, 0.0017, 0.6645], ["O", 0.8744, 0.7381, 0.0359], ["O", 0.8081, 0.2432, 0.7331], ["Y", 0.5224, 0.851, 0.478], ["O", 0.3729, 0.9397, 0.3848], ["O", 0.8333, 0.414, 0.1273], ["Y", 0.9737, 0.8915, 0.1023], ["O", 0.4881, 0.4564, 0.4244], ["O", 0.9526, 0.3966, 0.491], ["O", 0.5408, 0.4177, 0.7144], ["O", 0.5404, 0.3883, 0.9556], ["O", 0.618, 0.9249, 0.3307]]}, "structure_after_r2scan": {"lattice_angstrom": [[11.513, 0.233, 0.17], [0.233, 11.525, -0.227], [0.17, -0.227, 11.734]], "sites_fractional": [["O", 0.8671, 0.924, 0.2947], ["Dy", 0.2215, 0.8401, 0.3027], ["O", 0.8548, 0.0243, 0.0371], ["Y", 0.1233, 0.2996, 0.5416], ["Y", 0.4013, 0.4083, 0.5976], ["O", 0.5406, 0.4079, 0.1842], ["O", 0.2254, 0.4524, 0.5108], ["Y", 0.2495, 0.9841, 0.0482], ["O", 0.6776, 0.1977, 0.0008], ["O", 0.8167, 0.6774, 0.7611], ["O", 0.1562, 0.1549, 0.4285], ["O", 0.7548, 0.4423, 0.8779], ["N", 0.0668, 0.2552, 0.7161], ["O", 0.557, 0.6988, 0.3508], ["Dy", 0.4747, 0.9861, 0.2234], ["Dy", 0.6719, 0.4698, 0.0589], ["O", 0.3728, 0.6053, 0.0521], ["O", 0.1128, 0.7386, 0.741], ["Y", 0.742, 0.8434, 0.6898], ["Y", 0.8996, 0.3909, 0.3024], ["N", 0.0687, 0.7235, 0.2215], ["O", 0.6143, 0.9111, 0.8381], ["Y", 0.9058, 0.583, 0.5907], ["Y", 0.4449, 0.7417, 0.7217], ["Dy", 0.1784, 0.5666, 0.6684], ["O", 0.601, 0.6418, 0.1188], ["O", 0.3004, 0.3304, 0.9899], ["Y", 0.1283, 0.3886, 0.0558], ["O", 0.2766, 0.4243, 0.7599], ["O", 0.0074, 0.2787, 0.9719], ["O", 0.3456, 0.8502, 0.1401], ["O", 0.6002, 0.7095, 0.6099], ["Y", 0.6576, 0.5666, 0.4453], ["Dy", 0.4573, 0.5793, 0.2355], ["O", 0.2561, 0.0637, 0.8757], ["Y", 0.1965, 0.6914, 0.0675], ["Y", 0.2443, 0.2383, 0.7925], ["O", 0.3601, 0.6029, 0.6528], ["O", 0.1262, 0.9924, 0.1948], ["Y", 0.1555, 0.5543, 0.3676], ["Y", 0.5667, 0.3034, 0.3366], ["O", 0.0705, 0.6501, 0.5131], ["N", 0.0953, 0.9054, 0.4366], ["O", 0.4863, 0.1708, 0.2267], ["O", 0.7461, 0.4892, 0.5952], ["Y", 0.7878, 0.3002, 0.5392], ["Y", 0.8638, 0.2118, 0.073], ["O", 0.074, 0.4505, 0.2316], ["N", 0.8207, 0.6281, 0.3126], ["O", 0.8633, 0.7699, 0.547], ["Y", 0.6938, 0.7677, 0.2301], ["Dy", 0.4455, 0.0124, 0.8212], ["Y", 0.6692, 0.5591, 0.7588], ["O", 0.3629, 0.8379, 0.8804], ["N", 0.1167, 0.8494, 0.9802], ["Y", 0.9412, 0.3697, 0.8201], ["O", 0.521, 0.6393, 0.8597], ["Dy", 0.7385, 0.0291, 0.4309], ["Y", 0.4703, 0.2396, 0.0484], ["O", 0.39, 0.9138, 0.6457], ["Dy", 0.033, 0.8393, 0.6024], ["O", 0.6517, 0.195, 0.4642], ["Dy", 0.9389, 0.5972, 0.1434], ["Dy", 0.2575, 0.0335, 0.5311], ["O", 0.9006, 0.9321, 0.7281], ["Y", 0.1908, 0.8949, 0.8115], ["Dy", 0.3992, 0.484, 0.8918], ["Y", 0.9741, 0.6881, 0.8744], ["Dy", 0.6367, 0.2846, 0.8232], ["Dy", 0.6769, 0.0016, 0.99], ["Dy", 0.4859, 0.7612, 0.01], ["O", 0.8943, 0.1245, 0.5069], ["O", 0.2918, 0.6509, 0.3028], ["O", 0.4766, 0.1909, 0.8354], ["O", 0.4506, 0.0422, 0.0246], ["Dy", 0.9437, 0.7716, 0.3712], ["O", 0.6537, 0.9482, 0.565], ["O", 0.3065, 0.2195, 0.6101], ["Y", 0.9525, 0.1057, 0.6847], ["O", 0.7274, 0.3921, 0.378], ["N", 0.0758, 0.5608, 0.9896], ["O", 0.6057, 0.8816, 0.1059], ["O", 0.9151, 0.2065, 0.2485], ["Dy", 0.0199, 0.0677, 0.348], ["O", 0.0013, 0.5249, 0.7373], ["O", 0.1276, 0.9946, 0.6663], ["O", 0.8694, 0.7392, 0.0462], ["O", 0.8093, 0.2468, 0.7254], ["Y", 0.5185, 0.8536, 0.4805], ["O", 0.3683, 0.9399, 0.3873], ["O", 0.8404, 0.4131, 0.1236], ["Y", 0.9699, 0.893, 0.1106], ["O", 0.4935, 0.4571, 0.4323], ["O", 0.9574, 0.3978, 0.4858], ["O", 0.5396, 0.4161, 0.7245], ["O", 0.5395, 0.39, 0.9581], ["O", 0.6132, 0.9278, 0.3341]]}, "run_times": ["r²SCAN and HSE06 on the channel's crystal in our DFT code (4 atoms): 11 s on 16 vCPUs (Intel Xeon).", "melt, quench and vibrations of the glass with PET-MAD, 6 runs (97 atoms): 1,072 to 1,913 s each on 4 vCPUs (AMD EPYC, Intel Xeon).", "r²SCAN relaxation of the glass in our DFT code, 6 runs (97 atoms): 138 to 640 s each on 16 vCPUs (AMD EPYC, Intel Xeon).", "levels of the glass in our DFT code, once with HSE06 and twice with dielectric-dependent PBE0, 6 runs (97 atoms): 222 to 451 s each on 16 vCPUs (AMD EPYC, Intel Xeon).", "melt and quench of the insulator on the channel with PET-MAD, 10 runs (281 atoms): 1,366 to 1,872 s each on 16 vCPUs (AMD EPYC, Intel Xeon).", "r²SCAN relaxation of the stack in our DFT code, 10 runs (371 atoms): 379 to 1,293 s each on 16 vCPUs (AMD EPYC, Intel Xeon)."]}